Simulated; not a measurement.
{"formula": "Sc3RuC3", "space_group": "Cmcm", "property": "plasma frequency and Fermi velocity", "method": {"name": "r²SCAN", "program": "The DFT code and BoltzTraP2 26.3.1", "known_error": "In our tests on 28 metals, its plasma frequencies missed the measured ones by 13% in the median and were mostly too high, most of all in the magnets Fe and FeSn, at 1.7 and 2.6 times the measured."}, "notes": ["BoltzTraP2 interpolated the bands from 468 irreducible k-points. The sums over the Fermi surface are at 300 K, without spin–orbit coupling. The plasma frequency is Drude's, unscreened. All electrons are taken to have one mean free path λ, which isn't calculated. Correlations that make electrons heavier are left out.", "These are the figures of the magnetic order that is given, and can change much with that order."], "caution": "The crystal's structure or ground state is in some doubt; see the notes after the results.", "values": {"plasma_frequency_eV": 2.68, "rms_fermi_velocity_1e5_m_per_s": 2.34, "resistivity_times_mean_free_path_1e-16_ohm_m2": 18.0, "lowest_plasma_frequency_eV": 1.83, "highest_plasma_frequency_eV": 3.42, "resistivity_times_mean_free_path_along_best_axis_1e-16_ohm_m2": 10.9, "resistivity_times_mean_free_path_along_worst_axis_1e-16_ohm_m2": 37.6, "spin_polarisation_of_current_percent": 28}, "structure": {"cell": {"a": 8.294, "b": 9.758, "c": 4.695}, "sites": [["Sc", "4c", 0, 0.1079, 0.25], ["Sc", "8g", 0.2221, 0.3808, 0.25], ["Ru", "4c", 0, 0.6871, 0.25], ["C", "4c", 0, 0.8814, 0.25], ["C", "8g", 0.2169, 0.6212, 0.25]], "relaxed_in": "r²SCAN", "starting_structure": "a calculated one from the Alexandria database"}, "ground_state": {"method": "r²SCAN", "program": "dft", "energy_above_hull_meV_per_atom": 71, "magnetic_order": "ferromagnetic", "kind_of_order_is_decided_in_this_method": false}, "notes_on_the_results": {"notes": ["The plasma frequency is 3.42 eV along c, 2.54 along a and 1.83 along b, with a root mean square of 2.68.", "The resistivity times λ is 10.9 × 10⁻¹⁶ Ω m² along c, 20.7 along a and 37.6 along b, with a harmonic mean of 18.0.", "The mean plasma frequency is 2.14 eV for the majority spin and 1.61 eV for the minority spin, which add in squares. In these sums the two spins have 0.35 and 0.33 states per eV and atom, with root-mean-square velocities of 2.61 and 2.02 × 10⁵ m/s. With one relaxation time, the current's spin polarisation is 28%, in favour of the majority spin.", "The remaining notes are on the crystal's structure and ground state.", "The magnetic order is undecided, since the lowest states are too close to rank with confidence. DFT often gives a metal weak moments that the real one lacks, so this one's may not be real."]}, "run_times": {"this_property": ["r²SCAN single point with band energies, 5 runs (14 atoms, 512 k-points, spin-polarised): from 19 s (bands at 186 k-points) to 1.9 min (bands at 468 k-points) on 16 vCPUs, summing to 3.7 min.", "BoltzTraP2, band interpolation and Boltzmann transport, 3 runs (14 atoms, 13 bands): from 4 s (186 irreducible k-points) to 6 s (468 irreducible k-points) on 4 vCPUs (Intel Xeon), summing to 15 s.", "Together these used 61 vCPU-minutes."]}}